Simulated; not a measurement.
{"formula": "SrTa2O3(PO4)2", "space_group": "R-3m", "property": "electric field gradients and quadrupole couplings", "method": {"name": "r²SCAN", "program": "dft", "known_error": "In our tests on 74 crystals, 83 quadrupole couplings of various elements lay typically 10% from the measured ones, and within 25% four times in five, though small ones can be far off."}, "notes": ["The gradients are for atoms at rest. Vzz is the tensor's principal value of largest size. A coupling is the size of eQVzz/h, for the isotope's tabulated quadrupole moment Q (Stone, IAEA, INDC(NDS)-0833, 2021). A site's number counts its element's sites in the structure's order.", "Spin–orbit coupling is left out, which can move the gradients at and beside Ta. In our tests it moved some heavy elements' by next to nothing, and Bi's in Bi₂Se₃ by over half.", "The remaining notes are on the crystal's structure and ground state.", "In a wide-gap oxide of Ti, V, Nb, Ta, Mo or W, the gap in r²SCAN is typically 0 to 15% below the measured edge of absorption, by our tests."], "structure": {"cell": {"a": 5.268, "c": 27.808}, "sites": [["Sr", "3a", 0, 0, 0], ["Ta", "6c", 0, 0, 0.1272], ["P", "6c", 0, 0, 0.3937], ["O", "6c", 0, 0, 0.3398], ["O", "9d", 0.5, 0, 0.5], ["O", "18h", 0.1594, 0.8406, 0.5866]], "relaxed_in": "r²SCAN", "starting_structure": "a calculated one, made by putting other elements into a structure from the Materials Project or the Crystallography Open Database and relaxing it with the learned potential PET-OMat"}, "values": {"sites": {"Sr": {"Vzz_1e21_V_per_m2": -3.52, "asymmetry": 0.0, "isotope": "87Sr", "quadrupole_coupling_size_MHz": 25.9, "highest_NQR_line_MHz": 4.32}, "Ta": {"Vzz_1e21_V_per_m2": -8.74, "asymmetry": 0.0, "isotope": "181Ta", "quadrupole_coupling_size_MHz": 670, "highest_NQR_line_MHz": 144}, "P": {"Vzz_1e21_V_per_m2": -4.12, "asymmetry": 0.0}, "O1": {"Vzz_1e21_V_per_m2": 7.44, "asymmetry": 0.0, "Vzz_axis": "along c (towards a neighbouring P)", "isotope": "17O", "quadrupole_coupling_size_MHz": 4.6, "highest_NQR_line_MHz": 1.38}, "O2": {"Vzz_1e21_V_per_m2": 2.07, "asymmetry": 0.39, "Vzz_axis": "at 12° to its shortest bond (to Ta)", "isotope": "17O", "quadrupole_coupling_size_MHz": 1.28, "highest_NQR_line_MHz": 0.374}, "O3": {"Vzz_1e21_V_per_m2": 9.96, "asymmetry": 0.18, "Vzz_axis": "towards a neighbouring P", "isotope": "17O", "quadrupole_coupling_size_MHz": 6.17, "highest_NQR_line_MHz": 1.84}}}, "ground_state": {"method": "r²SCAN", "program": "dft", "energy_above_hull_meV_per_atom": 32, "magnetic_order": "none"}, "notes_on_the_results": {"notes": ["By Löwdin's projections, O1's p orbital along the axis of Vzz holds 1.57 electrons, and the two across it 1.75 each on average; O2's p orbital along the axis of Vzz holds 1.59 electrons, and the two across it 1.65 each on average; O3's p orbital along the axis of Vzz holds 1.55 electrons, and the two across it 1.78 each on average. These counts move charge from anions to cations, so they compare only between sites with like neighbours, and to about 0.03 electron. In our tests such counts followed large changes of a gradient, but not always those of about 10%."]}, "run_times": {"this_property": ["r²SCAN single point with electric field gradients (16 atoms, 196 k-points): 10 s on 4 vCPUs (AMD EPYC).", "r²SCAN single point (16 atoms, 196 k-points): 14 s on 4 vCPUs (AMD EPYC).", "Together these used 96 vCPU-seconds."]}}